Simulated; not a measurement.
{"formula": "PbY5Te4", "space_group": "I4/m", "property": "electric field gradients and quadrupole couplings", "method": {"name": "r²SCAN+rVV10", "program": "dft", "known_error": "In our tests on 74 crystals, 83 quadrupole couplings of various elements lay typically 10% from the measured ones, and within 25% four times in five, though small ones can be far off."}, "notes": ["The gradients are for atoms at rest. Vzz is the tensor's principal value of largest size. A site's number counts its element's sites in the structure's order.", "Spin–orbit coupling is left out, which can move the gradients at and beside Pb and Te. In our tests it moved some heavy elements' by next to nothing, and Bi's in Bi₂Se₃ by over half.", "We haven't compared a gradient at Pb with measurement, so the known error doesn't cover it."], "caution": "Some of these results are doubtful; see the notes after them.", "structure": {"cell": {"a": 9.764, "c": 6.16}, "sites": [["Pb", "2a", 0, 0, 0], ["Y", "2b", 0, 0, 0.5], ["Y", "8h", 0.1003, 0.2934, 0], ["Te", "8h", 0.1975, 0.5975, 0]], "relaxed_in": "r²SCAN+rVV10", "starting_structure": "a calculated one from the Alexandria database"}, "values": {"sites": {"Pb": {"Vzz_1e21_V_per_m2": 7.11, "asymmetry": 0.0, "Vzz_axis": "along c (towards a neighbouring Y)"}, "Y1": {"Vzz_1e21_V_per_m2": -6.11, "asymmetry": 0.0}, "Y2": {"Vzz_1e21_V_per_m2": -2.97, "asymmetry": 0.12}, "Te": {"Vzz_1e21_V_per_m2": 1.67, "asymmetry": 0.06}}}, "ground_state": {"method": "r²SCAN+rVV10", "program": "dft", "energy_above_hull_meV_per_atom": 7, "magnetic_order": "none"}, "notes_on_the_results": {"notes": ["By Löwdin's projections, Pb's p orbital along the axis of Vzz holds 1.13 electrons, and the two across it 1.15 each on average. These counts move charge from anions to cations, so they compare only between sites with like neighbours, and to about 0.03 electron. In our tests an imbalance of under 0.2 electron followed the gradient poorly.", "At Y1, Y2 and Te, a coarser mesh of k-points may change the gradient by up to a quarter, or by 0.04 × 10²¹ V/m² where it is small."]}, "run_times": {"this_property": ["r²SCAN+rVV10 single point with electric field gradients, 2 runs (10 atoms): 26 s (768 k-points) and 38 s (1,296 k-points) on 16 vCPUs (Intel Xeon).", "r²SCAN+rVV10 single point (10 atoms, 320 k-points): 15 s on 16 vCPUs (Intel Xeon).", "Together these used 21 vCPU-minutes."]}}